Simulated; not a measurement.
{"formula": "Ag6In3Ga2", "space_group": "P-1", "property": "orbital make-up of the electronic states", "method": {"name": "r²SCAN, with Löwdin's projections of the states", "program": "our DFT code", "known_error": "In our tests on 61 crystals, our DFT code and VASP agreed within 0.05 eV on a centre and 1 point on a share nine times in ten, but another choice of orbitals often changes a share by 10 to 60% of itself, and typically moves a centre by 0.1 eV, or by 0.3 for an early metal's d and 0.7 for a metal's p."}, "notes": ["Our DFT code projects the states on free atoms' orbitals, made orthogonal by Löwdin's method, and our own script averages over energy, so counts and shares are approximate.", "A shell's centre is the mean energy of the middle 80% of its filled states, over all its element's atoms, and its marks are the means around their 10% and 90% points. Its count includes its share of the bonds, so a formally empty shell has one too.", "Energies are from the Fermi level, and states are counted down to −12 eV, or −17 for In 5s, In 5p, Ga 4s and Ga 4p. A shell may have gaps between its marks, so its centre is a mean and needn't be a level. Weight in a distant band can pull a mark far out, and the centre too.", "Densities of states are of both spins, and are converged to about 5%, except beside narrow peaks and in dips. Those at the Fermi level are averaged over about 0.1 eV, so beside a steep edge they take in its tail.", "The rest of the states lies in shells that aren't named, such as most elements' outer s, or in no orbital, as between the atoms. Most metals' empty p shells aren't projected on, so their neighbours' counts and shares take in part of that weight.", "These states are calculated without spin–orbit coupling, which would split In 5p."], "structure": {"cell": {"a": 5.197, "b": 6.762, "c": 7.182, "alpha": 70.08, "beta": 67.93, "gamma": 75.77}, "sites": [["Ag", "2i", 0.0864, 0.7884, 0.6409], ["Ag", "2i", 0.0961, 0.6103, 0.2887], ["Ag", "2i", 0.4193, 0.9416, 0.2203], ["In", "1a", 0, 0, 0], ["In", "2i", 0.3083, 0.4231, 0.9211], ["Ga", "2i", 0.3666, 0.2124, 0.4544]], "relaxed_in": "r²SCAN", "starting_structure": "a calculated one from the Alexandria database"}, "values": {"filled_shells": {"Ag 4d": {"electrons_per_atom": 9.8, "centre_eV": -5.23, "lower_mark_eV": -6.3, "upper_mark_eV": -4.1}, "In 5s": {"electrons_per_atom": 1.3, "centre_eV": -5.4, "lower_mark_eV": -8.4, "upper_mark_eV": -1.2}, "In 5p": {"electrons_per_atom": 2.1, "centre_eV": -3.38, "lower_mark_eV": -7.3, "upper_mark_eV": -0.6}, "Ga 4s": {"electrons_per_atom": 1.4, "centre_eV": -6.15, "lower_mark_eV": -9.0, "upper_mark_eV": -1.4}, "Ga 4p": {"electrons_per_atom": 2.3, "centre_eV": -3.28, "lower_mark_eV": -7.1, "upper_mark_eV": -0.6}}, "states_at_the_fermi_level_per_eV_per_atom": 0.27, "mean_states_per_eV_per_atom_in_ranges_from_the_fermi_level": {"−1.5 to 0 eV": 0.33, "−0.3 to 0 eV": 0.27, "0 to 0.3 eV": 0.29, "0 to 1.5 eV": 0.3}, "shares_at_the_fermi_level_percent": {"In 5p": 36, "Ga 4p": 22, "In 5s": 11, "Ag 4d": 9, "Ga 4s": 5, "the rest": 16}, "states_at_the_fermi_level_per_eV_per_atom_of_its_element": {"Ag 4d": 0.045, "In 5s": 0.11, "In 5p": 0.36, "Ga 4s": 0.079, "Ga 4p": 0.32}}, "ground_state": {"method": "r²SCAN", "program": "our DFT code", "energy_above_hull_meV_per_atom": 67, "magnetic_order": "none"}, "notes_on_the_results": {"notes": ["Within 1.5 eV of the Fermi level the density of states, per eV and atom and averaged over about 0.1 eV, is highest (0.38) at −0.85 eV. Within 1.5 eV of the Fermi level it is lowest (0.26) at +0.55 eV."]}, "run_times": {"this_property": ["Our DFT code, r²SCAN single point with density of states (11 atoms, 288 k-points, 1,694-point k-mesh for the density of states): 2.6 min on 16 vCPUs (Intel Xeon)."]}}